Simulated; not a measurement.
{"material": "amorphous Si₅₉H₂₉C₁₂ at 2.250 g/cm³", "family": "covalent amorphous films", "design": {"base": "Si", "second": "C", "second_percent": 12, "third": "H", "third_percent": 29, "fourth": null, "fourth_percent": 0, "packing": 101}, "nominal_atomic_percent": {"C": 12.0, "H": 29.0, "Si": 59.0}, "method": "One cell of this glass, which learned potentials quenched from the melt and DFT then relaxed. One cell's values scatter about the glass's. Springs hindered gas molecules from forming while it was hot, and where there is Si they also hinder any O from bonding to C or H. The density is an input. So fast a quench leaves far more dangling bonds than a real film has, and the composition may really crystallise or unmix. VASP then calculated the cells in r²SCAN+rVV10 at one k-point, without spin. A cell counts as relaxed if no force is over 0.15 eV/Å. A learned potential proposes how the ions follow a strain or a field, and directions in which it slides are pinned. That can leave one cell's modulus a fifth too high. The moduli are Voigt's averages, an upper bound. Neighbours are counted within 0.4 Å of the sum of their covalent radii but not across four-membered rings, and their means are over the atoms other than hydrogen. The mean bond length averages each kind of bond's median, and leaves out bonds to hydrogen. The formation energy is from the elements' crystals and molecules, whose runs had their own cutoff and k-meshes, with no correction. The electrons' responses are plain r²SCAN's. The spectrum is of independent electrons on a finer mesh, with the empty bands raised by HSE06's shift. The index is at 633 nm, from ε∞ in a finite field, with that spectrum's dispersion. A defect's absorption can pull a cell's index below √ε∞.", "check_against_measurements": {"summary": "Against measurements on deposited films, at their measured densities, this method's mean error, and its root-mean-square error in a change, were: Young's modulus 15% high and 31% (9 cases, and 4 with no value); index 31% high and 76% (10 cases, and 7 with no value); dielectric constant κ 4% low and 23% (13 cases, and 1 with no value). Over amorphous materials of all sorts, they were 1% high and 2% for 50 bond lengths, and 1% high and 13% for 53 coordination numbers. The index did no better than predicting no change. No formation energy or thermal conductivity was compared.", "properties": {"Young's modulus": {"bar": "missed, with an error in a change of 31%, against a bar of 22% and 143% for predicting no change", "least_change_taken_as_resolved": "37%"}, "dielectric constant κ": {"bar": "missed, with an error in a change of 23%, against a bar of 15% and 40% for predicting no change", "least_change_taken_as_resolved": "27%"}, "mean bond length": {"bar": "missed, with an error in a change of 2.7% among films, against a bar of 2% and 22% for predicting no change", "least_change_taken_as_resolved": "4%"}, "mean coordination number": {"bar": "missed, with an error in a change of 13% (15% among films), against a bar of 10% and 69% for predicting no change", "least_change_taken_as_resolved": "17%"}}, "failed": {"refractive index": "an error in a change of 76%, against a bar of 3.5% and 18% for predicting no change"}}, "caution": "Some of these results are doubtful; see the notes after them.", "atoms_in_the_cell": {"C": 15, "H": 36, "Si": 73}, "density_g_per_cm3": 2.25, "youngs_modulus_gpa": 102.564, "mean_coordination": 4.023, "mean_bond_length_angstrom": 2.222, "formation_energy_ev_per_atom": 0.186, "pressure_gpa": 4.672, "bulk_modulus_gpa": 72.14, "shear_modulus_gpa": 40.602, "electronic_dielectric_constant": 11.326, "hse06_gap_between_levels_at_gamma_ev": 1.136, "failures": [], "structure_from_the_learned_potential": {"cubic_cell_side_angstrom": 11.871, "positions_angstrom": {"C": [[1.199, 3.205, 10.832], [2.985, 3.85, 8.488], [9.545, 0.93, 6.722], [9.177, 0.084, 4.475], [9.238, 1.383, 5.263], [3.121, 0.527, 10.671], [6.702, 1.222, 5.353], [5.441, 0.507, 8.446], [2.487, 1.032, 7.837], [0.386, 11.166, 3.559], [7.888, 2.159, 4.97], [11.763, 0.795, 10.489], [10.789, 0.747, 11.68], [11.022, 0.858, 7.032], [4.099, 3.139, 9.231]], "H": [[9.319, 0.235, 3.4], [9.376, 11.326, 9.87], [3.62, 2.811, 5.655], [3.976, 10.509, 4.989], [9.113, 11.797, 6.845], [11.847, 10.527, 6.215], [0.393, 0.346, 3.846], [2.175, 11.868, 7.749], [11.223, 2.398, 2.494], [11.205, 0.117, 7.802], [11.62, 0.59, 6.166], [11.407, 1.494, 9.731], [10.978, 3.563, 6.063], [11.31, 0.582, 0.757], [0.162, 3.257, 11.191], [0.564, 10.617, 8.192], [1.428, 1.173, 0.716], [3.696, 10.863, 6.999], [10.067, 2.003, 4.921], [9.062, 3.47, 2.97], [2.539, 1.874, 2.374], [9.929, 11.243, 4.81], [11.281, 10.92, 3.141], [11.82, 11.705, 9.981], [2.365, 0.44, 4.851], [1.6, 1.601, 8.109], [2.781, 1.367, 6.845], [2.877, 3.444, 7.481], [1.115, 11.023, 2.764], [1.064, 2.201, 5.605], [1.782, 6.773, 10.346], [11.394, 1.811, 7.392], [3.279, 4.891, 8.314], [4.753, 2.591, 3.816], [5.938, 0.848, 2.815], [0.284, 3.144, 8.301]], "Si": [[5.293, 7.636, 3.49], [7.077, 9.588, 9.709], [7.445, 4.258, 9.535], [7.479, 8.327, 7.766], [10.458, 5.958, 7.946], [7.828, 2.674, 3.146], [5.001, 10.755, 7.692], [9.793, 11.08, 11.284], [11.292, 9.283, 10.812], [4.064, 7.357, 8.886], [1.753, 7.003, 4.372], [10.83, 5.498, 10.55], [0.87, 5.911, 7.903], [9.756, 8.326, 7.678], [6.899, 6.139, 10.874], [1.707, 5.23, 5.825], [1.22, 3.95, 9.125], [6.58, 9.855, 6.285], [3.55, 11.693, 4.225], [5.349, 9.353, 1.882], [9.603, 2.23, 11.85], [2.53, 8.689, 5.793], [3.612, 10.936, 2.041], [9.992, 7.597, 9.986], [8.119, 2.036, 10.129], [2.234, 4.221, 0.089], [7.383, 5.17, 1.022], [8.843, 5.664, 4.3], [10.08, 6.956, 5.79], [10.764, 7.681, 2.262], [4.711, 9.455, 9.607], [2.823, 10.533, 10.504], [3.356, 6.671, 2.708], [3.841, 1.274, 9.094], [7.425, 11.337, 4.756], [7.403, 10.134, 2.648], [1.977, 7.936, 7.986], [7.354, 6.662, 2.817], [5.671, 3.539, 8.257], [6.705, 0.127, 9.778], [5.839, 10.796, 11.579], [7.689, 1.642, 1.076], [4.33, 3.918, 10.937], [8.093, 8.114, 11.226], [4.003, 7.675, 0.723], [9.635, 4.563, 0.5], [5.537, 2.455, 0.458], [1.013, 6.23, 11.512], [7.815, 4.027, 5.645], [5.312, 1.253, 4.112], [1.522, 1.39, 11.127], [7.861, 11.284, 0.74], [8.634, 1.985, 7.918], [10.504, 5.349, 2.545], [8.566, 8.326, 1.755], [5.627, 6.998, 7.205], [1.073, 9.687, 9.219], [6.421, 1.573, 7.246], [11.539, 8.015, 4.388], [4.631, 6.251, 10.828], [5.738, 4.857, 6.404], [4.889, 8.456, 5.572], [3.953, 4.542, 3.13], [5.977, 3.798, 2.27], [2.245, 3.328, 2.216], [3.769, 4.273, 5.392], [8.895, 4.277, 7.712], [0.086, 3.591, 3.026], [0.475, 8.238, 0.689], [4.263, 0.522, 0.312], [0.653, 9.993, 5.023], [0.365, 3.463, 5.282], [2.458, 9.43, 0.683]]}}, "structure_relaxed_by_dft": {"cubic_cell_side_angstrom": 11.871, "positions_angstrom": {"C": [[1.177, 3.122, 10.919], [2.859, 3.914, 8.587], [9.549, 0.986, 6.706], [9.237, 0.146, 4.466], [9.255, 1.452, 5.252], [3.135, 0.504, 10.651], [6.712, 1.236, 5.348], [5.471, 0.567, 8.46], [2.491, 1.062, 7.823], [0.412, 11.256, 3.539], [7.887, 2.205, 4.965], [11.776, 0.713, 10.472], [10.81, 0.693, 11.685], [11.022, 0.806, 7.006], [4.037, 3.187, 9.245]], "H": [[9.379, 0.288, 3.386], [9.414, 11.32, 9.829], [3.633, 2.847, 5.746], [4.09, 10.491, 4.949], [9.047, 0.009, 6.84], [0.059, 10.533, 6.191], [0.413, 0.434, 3.852], [2.188, 0.021, 7.731], [11.155, 2.368, 2.522], [11.155, 0.011, 7.739], [11.597, 0.549, 6.117], [11.413, 1.4, 9.701], [10.969, 3.541, 6.152], [11.337, 0.526, 0.762], [0.154, 3.133, 11.34], [0.613, 10.635, 8.151], [1.438, 0.997, 0.723], [3.733, 10.906, 6.972], [10.072, 2.098, 4.916], [9.021, 3.503, 2.971], [2.477, 1.771, 2.406], [10.006, 11.329, 4.824], [11.3, 11.006, 3.127], [11.822, 11.607, 9.985], [2.385, 0.387, 4.928], [1.599, 1.628, 8.103], [2.8, 1.407, 6.834], [2.729, 3.553, 7.562], [1.132, 11.136, 2.729], [1.074, 2.188, 5.688], [1.831, 6.596, 10.392], [11.457, 1.714, 7.421], [3.146, 4.969, 8.469], [4.682, 2.572, 3.878], [5.937, 0.841, 2.828], [0.187, 3.091, 8.375]], "Si": [[5.279, 7.587, 3.512], [7.189, 9.66, 9.653], [7.414, 4.257, 9.517], [7.473, 8.347, 7.719], [10.433, 6.116, 7.643], [7.791, 2.687, 3.135], [5.032, 10.815, 7.689], [9.822, 11.028, 11.238], [11.289, 9.183, 10.73], [4.073, 7.351, 8.933], [1.731, 6.988, 4.343], [10.909, 5.36, 10.609], [0.825, 5.9, 7.882], [9.753, 8.55, 7.616], [6.882, 6.134, 10.863], [1.669, 5.23, 5.808], [1.054, 3.952, 9.227], [6.571, 9.881, 6.253], [3.56, 11.674, 4.246], [5.346, 9.359, 2.013], [9.62, 2.175, 0.011], [2.547, 8.68, 5.766], [3.616, 10.94, 2.058], [10.057, 7.422, 9.898], [8.205, 2.071, 10.094], [2.226, 4.132, 0.183], [7.374, 5.14, 1.003], [8.822, 5.701, 4.269], [9.903, 7.229, 5.672], [10.783, 7.667, 2.222], [4.739, 9.473, 9.571], [2.821, 10.516, 10.463], [3.338, 6.63, 2.682], [3.838, 1.314, 9.092], [7.494, 11.362, 4.758], [7.426, 10.143, 2.644], [1.987, 7.902, 7.965], [7.336, 6.666, 2.775], [5.604, 3.57, 8.236], [6.757, 0.186, 9.782], [5.869, 10.753, 11.491], [7.701, 1.572, 1.111], [4.31, 3.898, 10.981], [8.158, 8.074, 11.133], [4.03, 7.724, 0.755], [9.653, 4.504, 0.549], [5.561, 2.403, 0.452], [1.046, 6.165, 11.6], [7.797, 4.095, 5.644], [5.306, 1.26, 4.121], [1.521, 1.312, 11.141], [7.879, 11.209, 0.685], [8.687, 2.099, 7.886], [10.507, 5.343, 2.567], [8.578, 8.308, 1.715], [5.624, 7.0, 7.248], [1.083, 9.673, 9.168], [6.446, 1.645, 7.239], [11.565, 8.075, 4.33], [4.61, 6.244, 10.876], [5.716, 4.897, 6.402], [4.896, 8.426, 5.589], [3.909, 4.49, 3.145], [5.932, 3.782, 2.23], [2.194, 3.234, 2.296], [3.742, 4.303, 5.421], [8.875, 4.403, 7.698], [0.036, 3.542, 3.089], [0.503, 8.221, 0.66], [4.278, 0.47, 0.287], [0.709, 10.038, 4.965], [0.341, 3.427, 5.342], [2.456, 9.458, 0.679]]}}, "notes_on_the_results": {"known_limit": "A later test found that the cells of amorphous Si₅₉H₂₉C₁₂ at 2.250 g/cm³ (a packing of 101) have partly unmixed. On average, Si is 94% of the atoms in a cell's richer half and 36% in the other, where a random mix would give about 66% and 52%. The means over the cells may therefore depend on their size, and needn't be a uniform film's. "}, "run_times": ["melt and quenches on learned NEPs in LAMMPS, and an anneal on PET-MAD-S 1.6, 6 runs (124 to 125 atoms): 3,287 to 14,198 s each on 4 vCPUs (AMD EPYC, Intel Xeon).", "r²SCAN+rVV10 relaxation in VASP, 6 runs (124 to 125 atoms): 429 to 1,448 s each on 16 vCPUs (AMD EPYC, Intel Xeon).", "r²SCAN response to a field in VASP, 2 runs (124 atoms): 2,141 to 2,572 s each on 16 vCPUs (AMD EPYC).", "r²SCAN+rVV10 force constants in VASP, 2 runs (124 atoms): 1,005 to 1,072 s each on 16 vCPUs (AMD EPYC).", "r²SCAN+rVV10 elastic constants in VASP, 6 runs (124 to 125 atoms): 807 to 1,740 s each on 16 vCPUs (AMD EPYC, Intel Xeon).", "HSE06 levels in VASP, 4 runs (124 to 125 atoms): 91 to 143 s each on 16 vCPUs (AMD EPYC).", "r²SCAN optical spectrum in VASP, 4 runs (124 to 125 atoms): 410 to 721 s each on 16 vCPUs (AMD EPYC, Intel Xeon).", "r²SCAN response to a field in VASP, with no result, 2 runs: 84 to 93 s each on 16 vCPUs (AMD EPYC, Intel Xeon)."]}